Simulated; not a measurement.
{"formula": "BaMn2Ru4O11", "space_group": "C2/c", "property": "band gap", "method": {"name": "HSE06, without phonons or spin–orbit coupling", "program": "dft", "known_error": "In our tests on 44 magnetic insulators of 3d metals, HSE06 missed the measured gap, mostly an edge of absorption, by 0.7 eV on average, and was usually too wide."}, "notes": ["The least direct gap is taken within one spin.", "HSE06's band edges were sought on its k-mesh, at points where the ground state's bands lie at or near their edges, and where its own levels pointed to a narrower gap. So a place that symmetry doesn't fix is usually taken from those bands, and is only rough.", "An atomic sphere holds only a third to three quarters of a 4d or 5d ion's spin.", "Coordinates of k are in the reciprocal axes of the conventional cell.", "The remaining notes are on the crystal's structure and ground state.", "r²SCAN+U can choose the wrong magnetic order, or give one to a crystal that really has none."], "caution": "Some of these results are doubtful; see the notes after them.", "values": {"band_gap_eV": 0.42, "gap_type": "indirect", "valence_top_at": "zone-boundary point k = (0.5, 0.5, 0)", "conduction_bottom_at": "Γ", "least_direct_gap_eV": 0.6, "least_direct_gap_at": "near k = (0.41, 0.43, −0.46)", "sizes_of_the_largest_moments_within_atomic_spheres_μB": {"Mn": 3.85, "Ru": 1.1, "O": 0.14}}, "structure": {"cell": {"a": 5.977, "b": 10.226, "c": 13.542, "beta": 89.6}, "sites": [["Ba", "4e", 0, 0.8341, 0.25], ["Mn", "4c", 0.25, 0.25, 0], ["Mn", "4e", 0, 0.1671, 0.25], ["Ru", "4a", 0, 0, 0], ["Ru", "4d", 0.25, 0.25, 0.5], ["Ru", "8f", 0.0027, 0.4981, 0.6488], ["O", "4e", 0, 0.3569, 0.25], ["O", "8f", 0.0006, 0.3288, 0.5813], ["O", "8f", -0.0024, 0.1688, 0.4192], ["O", "8f", 0.2159, 0.4252, 0.7511], ["O", "8f", 0.2444, 0.0835, 0.9189], ["O", "8f", 0.2542, 0.4158, 0.4198]], "relaxed_in": "r²SCAN+U (U = 1.7 eV on Mn)", "starting_structure": "a calculated one from the Materials Project"}, "ground_state": {"method": "r²SCAN+U", "program": "dft", "energy_above_hull_meV_per_atom": 4, "band_gap_eV": 0.0, "magnetic_order": "ferrimagnetic", "kind_of_order_is_decided_in_this_method": false}, "notes_on_the_results": {"notes": ["Both edges belong to the majority spin.", "HSE06 can hold up moments and open a false gap in a compound of a 4d or 5d metal that is really a metal, as many ruthenates and molybdates are.", "The remaining notes are on the crystal's structure and ground state.", "The crystal comes out as a metal with its U, which suits insulators: a U favours moments, and an order of charges or orbitals that would open a gap can be missed.", "The ground state leaves out spin–orbit coupling, which is strong on Ru, and can change or remove the moments, and with them the order and any gap."]}, "run_times": {"this_property": ["HSE06 single point with band energies, 4 runs (36 atoms, 42 k-points, spin-polarised): from 3.6 min (bands at 12 k-points) to 4.3 min (bands at 7 k-points) on 32 vCPUs (AMD EPYC), summing to 16 min.", "PBEsol+U single point, 6 runs (36 atoms, 9 k-points, spin-polarised): 17 to 38 s each on 4 vCPUs (AMD EPYC), summing to 2.4 min.", "PBEsol+U search for the lowest filling of the orbitals (36 atoms, 9 k-points, spin-polarised, light settings): 17 min on 4 vCPUs (AMD EPYC).", "Together these used 9.8 vCPU-hours."]}}